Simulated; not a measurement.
{"material": "La₂Ni₃ on CdZnTe₂(001)", "family": "metallic compounds on III–V and II–VI semiconductors", "design": {"semiconductor": "CdZnTe2", "face": "(001)", "contact": "La2Ni3"}, "name": "La₂Ni₃ on CdZnTe₂(001)", "semiconductor": "CdZnTe2", "semiconductor_face": "(001)", "contact": "La2Ni3", "contact_structure": "relaxed from COD 1540869", "contact_space_group": "Cmce", "spin": "none, so any magnetic order is left out", "terminating_element": null, "segregated_element": null, "method": "Periodic cells of alternating semiconductor and contact, each with two interfaces and its own orientation of the contact, which takes the strain. The learned potential PET-MAD chose each cell's endings and arrangement. Our DFT code then relaxed all but the semiconductor's middle in r²SCAN (PAW, 480 eV). A barrier joins r²SCAN's Fermi level to the bulk's HSE06 band edges through the electrostatic potential in that middle, with spin–orbit coupling in the valence edge. It and the interface energy are means of the cell's two interfaces. The interface energy is against the bulk semiconductor and the strained contact, whose strain energy is the learned potential's, at the chemical potentials given, which are in the middle of any range that is left free, and against the pure element for any added atoms. That with no reservoir has each cell at the potentials that favour it least, of those that the two crystals allow with the difference between the two mixed elements held as given. A relaxation has settled once its forces are under 0.12 eV/Å and the next step promises under 0.03 eV, or once they are under 0.35 eV/Å and two steps have gained under 0.03 eV.", "check_against_measurements": {"summary": "This method failed its comparison with measurements on such contacts. Against 47 published barriers of cleanly laid contacts on III–V crystals, nearly all pure metals and two on an antimony-covered face, it was 0.30 eV off (root mean square), and 0.19 eV too low on average. The difference between two contacts on one crystal was 0.22 eV off, which is worse than the 0.17 eV of predicting none, though the difference between two semiconductors under one metal did beat that. These compounds, the ordered alloys and interface energies are unchecked. So these values are this method's, and aren't known to be a real contact's.", "properties": {}}, "notes": ["every interface is clean and at 0 K; the search lets the outer 3 to 4 Å of each crystal mix, which for a reactive metal can take up most or all of the contact, as that may be only 11 Å thick", "the search is short and can miss the lowest arrangement, and the barriers have no image lowering or band bending", "the k-mesh is shifted to leave out the zone's centre, so states at a band's very edge aren't sampled; a negative barrier means that the Fermi level lies in the band, and its size is rough", "VASP supplied the band edges' small steps from the k-mesh to the true extrema, and the spin–orbit shift", "the two mixed elements' chemical potentials differ as the energies of formation of CdTe and ZnTe do, or as nearly as the contact allows", "CdZnTe₂ is an ordered crystal, which stands for the alloy with equal parts", "a parent compound's calculated gap is 0.2 to 0.4 eV too narrow, so this crystal's is probably narrower than the real alloy's", "the comparison with measurements above has no II–VI crystal; in a separate one, electron barriers on ZnS, ZnTe and CdTe were nearly 0.4 eV too low"], "caution": "Some of these results are doubtful; see the notes after them.", "electron_barrier_eV": -0.14, "hole_barrier_eV": 1.62, "hse06_band_gap_eV": 1.48, "interface_energy_J_per_m2": -1.23, "interface_energy_with_no_reservoir_J_per_m2": -0.82, "values_are": "means over the cells", "cells_without_a_result": 0, "barrier_standard_error_eV": 0.15, "barrier_standard_error_is": "from the difference between a cell's two interfaces", "chemical_potentials_against_the_elements_eV": {"Cd": -0.56, "Zn": -0.56, "Te": -0.56, "La": -0.34, "Ni": -0.23}, "cells": [{"contact_face": "(001)", "contact_strains_percent": [3.6, 0.7], "area_angstrom2": 99.8, "formula": "Cd20La30Ni37Te45Zn20", "electron_barrier_eV": -0.2, "hole_barrier_eV": 1.68, "interface_energy_J_per_m2": -1.22, "rough_electron_barriers_at_the_semiconductors_upper_and_lower_faces_from_the_field_in_its_middle_eV": [-0.36, -0.04], "depth_of_the_deepest_atom_whose_bonding_differs_from_the_bulks_angstrom": 3.4, "k_mesh": [4, 4, 1], "largest_force_eV_per_angstrom": 0.062, "relaxation_settled": true, "thickest_mixed_layer_angstrom": 5.0, "contact_atoms": 67, "contact_atoms_over_3.6_angstrom_from_the_semiconductors": 29, "structure_from_the_learned_potential": {"lattice_angstrom": [[4.468, 8.936, 0.0], [-8.936, 4.468, 0.0], [2.135, -1.044, 40.55]], "species": ["Ni", "Ni", "Ni", "Ni", "Ni", "Ni", "Ni", "Ni", "La", "Ni", "La", "La", "La", "Ni", "Ni", "Ni", "Te", "Te", "La", "Cd", "Ni", "Cd", "Te", "Te", "La", "Cd", "Te", "Cd", "La", "Cd", "La", "La", "Te", "Te", "Te", "Te", "Te", "Zn", "Zn", "Zn", "Zn", "Zn", "Te", "Te", "Te", "Te", "Te", "Cd", "Cd", "Cd", "Cd", "Cd", "Te", "Te", "Te", "Te", "Te", "Zn", "Zn", "Zn", "Zn", "Zn", "Te", "Te", "Te", "Te", "Te", "Cd", "Cd", "Cd", "Cd", "Cd", "Te", "Te", "Te", "Te", "Te", "Zn", "Zn", "Zn", "Zn", "Zn", "Te", "Te", "Te", "Te", "Te", "Cd", "Cd", "Cd", "Cd", "Cd", "Te", "Te", "Te", "Te", "Te", "Zn", "Zn", "Zn", "Zn", "La", "La", "La", "Te", "Te", "La", "Te", "Te", "Te", "La", "Ni", "Zn", "Ni", "Ni", "Ni", "Ni", "Ni", "Ni", "Ni", "La", "La", "La", "La", "Ni", "Ni", "Ni", "Ni", "La", "La", "La", "La", "Ni", "Ni", "Ni", "Ni", "Ni", "Ni", "Ni", "Ni", "La", "La", "La", "La", "Ni", "Ni", "Ni", "Ni", "La", "La", "La", "La"], "cartesian_positions_angstrom": [[-1.59, 11.049, -17.7], [-4.025, 12.155, -17.565], [0.623, 9.983, -17.61], [-1.805, 5.632, -17.489], [0.696, 4.529, -17.326], [-3.806, 6.888, -17.607], [-6.01, 7.996, -17.486], [2.799, 8.929, -17.466], [-1.517, 2.543, -16.191], [-4.416, 2.647, -15.983], [2.781, 5.944, -15.731], [-1.516, 8.93, -15.433], [-6.898, 3.76, -15.569], [-4.397, 8.151, -15.669], [3.777, 8.348, -15.352], [1.444, 9.167, -15.464], [-0.559, 5.732, -15.319], [-7.039, 7.015, -15.336], [-3.806, 5.602, -14.925], [-3.468, 2.502, -13.562], [2.314, 8.062, -13.409], [-0.628, 1.204, -13.25], [-4.048, 8.439, -13.157], [-0.01, 8.829, -12.634], [-4.257, 11.533, -12.566], [-0.852, 3.952, -12.583], [-5.87, 4.131, -12.464], [1.318, 5.885, -12.297], [-6.781, 7.078, -11.906], [-2.922, 5.456, -11.485], [2.179, 9.035, -10.312], [-2.21, 8.806, -10.289], [-4.461, 11.192, -9.376], [-0.011, 2.277, -9.422], [-4.598, 6.722, -9.344], [0.03, 6.749, -9.283], [-0.074, 11.11, -9.321], [-4.467, 4.426, -7.823], [-4.536, 8.978, -7.781], [0.093, 0.109, -7.832], [-0.017, 4.455, -7.846], [0.016, 8.975, -7.729], [-6.702, 4.468, -6.376], [2.234, 4.468, -6.376], [2.234, 8.936, -6.376], [-2.234, 4.468, -6.376], [-2.234, 8.936, -6.376], [-2.234, 11.169, -4.653], [-6.702, 6.702, -4.653], [2.234, 6.702, -4.653], [-2.234, 2.234, -4.653], [-2.234, 6.702, -4.653], [0.0, 11.169, -2.929], [-4.468, 6.702, -2.929], [-4.468, 11.169, -2.929], [0.0, 2.234, -2.929], [0.0, 6.702, -2.929], [-4.468, 4.468, -1.464], [-4.468, 8.936, -1.464], [0.0, 0.0, -1.464], [0.0, 4.468, -1.464], [0.0, 8.936, -1.464], [-6.702, 4.468, 0.0], [2.234, 4.468, 0.0], [2.234, 8.936, 0.0], [-2.234, 4.468, 0.0], [-2.234, 8.936, 0.0], [-2.234, 11.169, 1.724], [-6.702, 6.702, 1.724], [2.234, 6.702, 1.724], [-2.234, 2.234, 1.724], [-2.234, 6.702, 1.724], [0.0, 11.169, 3.447], [-4.468, 6.702, 3.447], [-4.468, 11.169, 3.447], [0.0, 2.234, 3.447], [0.0, 6.702, 3.447], [-4.468, 4.468, 4.912], [-4.468, 8.936, 4.912], [0.0, 0.0, 4.912], [0.0, 4.468, 4.912], [0.0, 8.936, 4.912], [-6.702, 4.468, 6.376], [2.234, 4.468, 6.376], [2.234, 8.936, 6.376], [-2.234, 4.468, 6.376], [-2.234, 8.936, 6.376], [-2.2, 11.161, 8.084], [-6.788, 6.694, 8.069], [2.357, 6.696, 8.05], [-2.181, 2.224, 8.062], [-2.369, 6.684, 8.033], [-0.063, 6.765, 9.715], [-4.429, 11.447, 9.906], [-4.352, 2.444, 9.879], [-4.556, 6.901, 9.965], [-0.006, 2.328, 10.007], [-3.168, 9.217, 10.725], [-0.793, 9.113, 10.814], [-5.72, 9.342, 11.042], [0.843, 4.672, 11.044], [-2.351, 2.02, 12.437], [-2.165, 6.636, 12.411], [-6.715, 6.71, 12.656], [-4.358, 4.512, 13.358], [4.357, 8.873, 13.345], [-2.077, 11.087, 13.529], [0.2, 8.632, 13.435], [-0.399, 4.279, 13.59], [-4.274, 8.597, 13.628], [2.428, 6.303, 14.251], [-3.906, 6.442, 15.329], [-6.196, 5.211, 15.496], [2.594, 9.173, 15.286], [0.4, 10.094, 15.594], [-6.143, 7.77, 15.471], [-1.574, 5.568, 15.637], [-3.723, 12.505, 15.549], [0.814, 4.733, 15.696], [-1.714, 11.266, 16.013], [0.005, 2.005, 16.128], [-3.583, 3.863, 16.571], [-3.692, 9.31, 16.702], [0.007, 7.627, 16.653], [2.361, 5.203, 17.329], [-2.581, 6.789, 17.454], [-6.858, 4.013, 17.528], [-2.472, 1.366, 17.448], [-5.618, 6.906, 18.019], [-0.86, 10.419, 18.502], [-0.472, 4.614, 18.398], [3.666, 7.952, 17.788], [-5.316, 4.124, 19.372], [-0.893, 7.388, 19.263], [-0.796, 1.816, 19.215], [-5.314, 9.672, 19.38], [-7.557, 5.246, 19.385], [-3.14, 8.459, 19.302], [-3.039, 2.917, 19.341], [1.48, 6.348, 19.313], [-3.418, 11.389, 20.558], [-3.164, 5.867, 20.302], [1.634, 9.013, 20.32], [1.585, 3.369, 20.795], [-0.031, 0.635, 21.302], [-4.585, 8.367, 21.292], [-4.728, 2.546, 21.144], [-0.167, 5.848, 21.05], [-5.905, 4.886, 22.082], [-1.571, 8.429, 21.997], [-1.903, 3.011, 21.993], [2.47, 6.269, 22.28]]}, "structure_relaxed_in_r2scan": {"lattice_angstrom": [[4.468, 8.936, 0.0], [-8.936, 4.468, 0.0], [2.112, -1.086, 40.658]], "species": ["Ni", "Ni", "Ni", "Ni", "Ni", "Ni", "Ni", "Ni", "La", "Ni", "La", "La", "La", "Ni", "Ni", "Ni", "Te", "Te", "La", "Cd", "Ni", "Cd", "Te", "Te", "La", "Cd", "Te", "Cd", "La", "Cd", "La", "La", "Te", "Te", "Te", "Te", "Te", "Zn", "Zn", "Zn", "Zn", "Zn", "Te", "Te", "Te", "Te", "Te", "Cd", "Cd", "Cd", "Cd", "Cd", "Te", "Te", "Te", "Te", "Te", "Zn", "Zn", "Zn", "Zn", "Zn", "Te", "Te", "Te", "Te", "Te", "Cd", "Cd", "Cd", "Cd", "Cd", "Te", "Te", "Te", "Te", "Te", "Zn", "Zn", "Zn", "Zn", "Zn", "Te", "Te", "Te", "Te", "Te", "Cd", "Cd", "Cd", "Cd", "Cd", "Te", "Te", "Te", "Te", "Te", "Zn", "Zn", "Zn", "Zn", "La", "La", "La", "Te", "Te", "La", "Te", "Te", "Te", "La", "Ni", "Zn", "Ni", "Ni", "Ni", "Ni", "Ni", "Ni", "Ni", "La", "La", "La", "La", "Ni", "Ni", "Ni", "Ni", "La", "La", "La", "La", "Ni", "Ni", "Ni", "Ni", "Ni", "Ni", "Ni", "Ni", "La", "La", "La", "La", "Ni", "Ni", "Ni", "Ni", "La", "La", "La", "La"], "cartesian_positions_angstrom": [[-1.605, 11.147, -17.767], [-4.059, 12.234, -17.615], [0.576, 10.004, -17.648], [-1.756, 5.648, -17.623], [0.691, 4.437, -17.387], [-3.706, 6.993, -17.678], [-5.955, 8.036, -17.419], [2.74, 8.932, -17.502], [-1.484, 2.512, -16.26], [-4.408, 2.687, -16.027], [2.75, 5.833, -15.56], [-1.495, 8.865, -15.619], [-6.903, 3.722, -15.542], [-4.211, 8.202, -15.725], [3.713, 8.293, -15.43], [1.438, 9.275, -15.438], [-0.593, 5.683, -15.392], [-7.088, 6.957, -15.318], [-3.85, 5.598, -14.983], [-3.408, 2.509, -13.619], [2.285, 7.999, -13.47], [-0.634, 1.146, -13.265], [-4.089, 8.433, -13.188], [-0.038, 8.865, -12.736], [-4.234, 11.567, -12.58], [-0.867, 3.942, -12.665], [-5.789, 4.119, -12.449], [1.254, 5.899, -12.29], [-6.843, 7.014, -11.926], [-2.928, 5.502, -11.6], [2.185, 9.041, -10.441], [-2.185, 8.777, -10.401], [-4.453, 11.184, -9.372], [-0.038, 2.265, -9.404], [-4.588, 6.74, -9.343], [0.034, 6.734, -9.311], [-0.081, 11.085, -9.326], [-4.468, 4.42, -7.869], [-4.544, 8.964, -7.819], [0.106, 0.088, -7.874], [-0.016, 4.434, -7.865], [0.018, 8.959, -7.743], [-6.702, 4.468, -6.376], [2.234, 4.468, -6.376], [2.234, 8.936, -6.376], [-2.234, 4.468, -6.376], [-2.234, 8.936, -6.376], [-2.234, 11.169, -4.653], [-6.702, 6.702, -4.653], [2.234, 6.702, -4.653], [-2.234, 2.234, -4.653], [-2.234, 6.702, -4.653], [0.0, 11.169, -2.929], [-4.468, 6.702, -2.929], [-4.468, 11.169, -2.929], [0.0, 2.234, -2.929], [0.0, 6.702, -2.929], [-4.468, 4.468, -1.464], [-4.468, 8.936, -1.464], [0.0, 0.0, -1.464], [0.0, 4.468, -1.464], [0.0, 8.936, -1.464], [-6.702, 4.468, 0.0], [2.234, 4.468, 0.0], [2.234, 8.936, 0.0], [-2.234, 4.468, 0.0], [-2.234, 8.936, 0.0], [-2.234, 11.169, 1.724], [-6.702, 6.702, 1.724], [2.234, 6.702, 1.724], [-2.234, 2.234, 1.724], [-2.234, 6.702, 1.724], [0.0, 11.169, 3.447], [-4.468, 6.702, 3.447], [-4.468, 11.169, 3.447], [0.0, 2.234, 3.447], [0.0, 6.702, 3.447], [-4.468, 4.468, 4.912], [-4.468, 8.936, 4.912], [0.0, 0.0, 4.912], [0.0, 4.468, 4.912], [0.0, 8.936, 4.912], [-6.702, 4.468, 6.376], [2.234, 4.468, 6.376], [2.234, 8.936, 6.376], [-2.234, 4.468, 6.376], [-2.234, 8.936, 6.376], [-2.23, 11.16, 8.108], [-6.745, 6.698, 8.094], [2.343, 6.696, 8.085], [-2.202, 2.226, 8.095], [-2.356, 6.681, 8.067], [-0.062, 6.765, 9.714], [-4.445, 11.397, 9.923], [-4.403, 2.444, 9.828], [-4.531, 6.87, 9.941], [0.008, 2.278, 9.929], [-3.151, 9.169, 10.744], [-0.743, 9.112, 10.856], [-5.785, 9.274, 11.016], [0.745, 4.622, 11.051], [-2.279, 2.086, 12.428], [-2.139, 6.648, 12.579], [-6.722, 6.64, 12.738], [-4.349, 4.488, 13.253], [4.326, 8.869, 13.338], [-2.073, 11.077, 13.598], [0.247, 8.716, 13.398], [-0.314, 4.273, 13.6], [-4.354, 8.621, 13.562], [2.416, 6.364, 14.255], [-3.927, 6.373, 15.354], [-6.198, 5.099, 15.481], [2.57, 9.201, 15.31], [0.384, 10.122, 15.639], [-6.182, 7.654, 15.396], [-1.503, 5.598, 15.602], [-3.777, 12.499, 15.559], [0.862, 4.746, 15.764], [-1.724, 11.342, 16.026], [0.044, 2.001, 16.11], [-3.514, 3.875, 16.484], [-3.802, 9.318, 16.708], [-0.069, 7.669, 16.64], [2.378, 5.217, 17.434], [-2.585, 6.781, 17.429], [-6.9, 4.036, 17.575], [-2.444, 1.466, 17.449], [-5.581, 6.828, 17.982], [-0.858, 10.524, 18.472], [-0.406, 4.595, 18.405], [3.604, 8.038, 17.8], [-5.312, 4.173, 19.392], [-0.887, 7.376, 19.262], [-0.823, 1.822, 19.264], [-5.256, 9.676, 19.475], [-7.554, 5.283, 19.444], [-3.131, 8.432, 19.303], [-3.035, 2.922, 19.379], [1.52, 6.373, 19.378], [-3.466, 11.482, 20.562], [-3.091, 5.907, 20.38], [1.567, 8.96, 20.436], [1.661, 3.359, 20.768], [-0.099, 0.624, 21.326], [-4.539, 8.309, 21.361], [-4.728, 2.604, 21.192], [-0.135, 5.868, 21.097], [-5.844, 4.85, 22.157], [-1.666, 8.528, 22.03], [-1.853, 2.986, 22.028], [2.624, 6.151, 22.366]]}}, {"contact_face": "(001)", "contact_strains_percent": [5.5, -5.1], "area_angstrom2": 119.8, "formula": "Cd24La36Ni45Te55Zn24", "electron_barrier_eV": 0.02, "hole_barrier_eV": 1.46, "interface_energy_J_per_m2": -1.33, "rough_electron_barriers_at_the_semiconductors_upper_and_lower_faces_from_the_field_in_its_middle_eV": [0.39, -0.35], "depth_of_the_deepest_atom_whose_bonding_differs_from_the_bulks_angstrom": 4.6, "k_mesh": [4, 2, 1], "largest_force_eV_per_angstrom": 0.051, "relaxation_settled": true, "thickest_mixed_layer_angstrom": 5.0, "contact_atoms": 81, "contact_atoms_over_3.6_angstrom_from_the_semiconductors": 34, "structure_from_the_learned_potential": {"lattice_angstrom": [[4.468, 8.936, 0.0], [-8.936, 8.936, 0.0], [4.113, -2.608, 40.885]], "species": ["Ni", "Ni", "Ni", "Ni", "Ni", "Ni", "Ni", "Ni", "Ni", "Ni", "La", "La", "Ni", "La", "Te", "Ni", "La", "Ni", "Ni", "La", "Ni", "Cd", "Cd", "Te", "Te", "Te", "Cd", "Te", "La", "La", "Te", "Te", "Cd", "La", "La", "La", "Cd", "Cd", "Te", "Te", "Te", "Te", "Te", "Te", "Zn", "Zn", "Zn", "Zn", "Zn", "Zn", "Te", "Te", "Te", "Te", "Te", "Te", "Cd", "Cd", "Cd", "Cd", "Cd", "Cd", "Te", "Te", "Te", "Te", "Te", "Te", "Zn", "Zn", "Zn", "Zn", "Zn", "Zn", "Te", "Te", "Te", "Te", "Te", "Te", "Cd", "Cd", "Cd", "Cd", "Cd", "Cd", "Te", "Te", "Te", "Te", "Te", "Te", "Zn", "Zn", "Zn", "Zn", "Zn", "Zn", "Te", "Te", "Te", "Te", "Te", "Te", "Cd", "Cd", "Cd", "Cd", "Cd", "Cd", "Te", "Te", "Te", "Te", "Te", "Te", "Zn", "Zn", "Zn", "Zn", "Te", "Te", "Te", "Te", "Te", "La", "La", "Te", "La", "La", "La", "La", "Zn", "Zn", "Ni", "Ni", "Ni", "Ni", "Ni", "Ni", "Ni", "Ni", "Ni", "Ni", "La", "La", "La", "La", "La", "Ni", "Ni", "Ni", "Ni", "Ni", "La", "La", "La", "La", "La", "Ni", "Ni", "Ni", "Ni", "Ni", "Ni", "Ni", "Ni", "Ni", "Ni", "La", "La", "La", "La", "La", "Ni", "Ni", "Ni", "Ni", "Ni", "La", "La", "La", "La", "La"], "cartesian_positions_angstrom": [[-1.839, 4.355, -17.771], [0.472, 3.628, -17.601], [-3.956, 5.603, -17.667], [-6.294, 6.21, -17.568], [-1.713, 9.998, -17.834], [-4.154, 15.863, -17.541], [-6.186, 11.408, -17.516], [0.327, 8.852, -17.565], [2.51, 7.859, -17.451], [-4.03, 10.439, -17.51], [-5.886, 8.694, -16.324], [-6.095, 14.29, -16.032], [-3.052, 4.428, -15.801], [-1.772, 8.06, -15.654], [4.181, 8.674, -15.634], [0.864, 7.53, -15.624], [-1.147, 13.59, -15.344], [-2.506, 10.764, -15.706], [-3.094, 15.625, -15.426], [1.49, 10.555, -15.466], [-4.812, 11.451, -15.457], [-0.532, 4.689, -15.409], [-7.553, 11.416, -15.307], [-1.263, 11.079, -13.436], [-6.134, 7.157, -13.29], [1.151, 6.398, -13.311], [-2.688, 4.567, -13.267], [-4.442, 13.336, -13.286], [-4.527, 10.242, -13.004], [-4.724, 16.428, -12.713], [-2.63, 7.769, -12.591], [2.666, 10.192, -12.549], [-7.858, 11.01, -12.536], [0.043, 8.853, -11.542], [-2.059, 13.428, -10.981], [2.232, 4.513, -10.649], [-2.376, 5.849, -10.586], [-2.228, 3.175, -10.56], [-4.395, 11.275, -9.63], [-4.412, 15.544, -9.537], [-0.188, 11.2, -9.272], [0.206, 2.29, -9.292], [0.083, 6.654, -9.211], [-4.751, 6.674, -9.288], [-4.461, 4.569, -7.75], [-4.475, 9.023, -7.905], [-4.434, 13.359, -7.848], [0.026, -0.033, -7.859], [-0.016, 4.375, -7.707], [-0.004, 8.953, -7.74], [-2.234, 13.403, -6.376], [-6.702, 8.936, -6.376], [2.234, 4.468, -6.376], [2.234, 8.936, -6.376], [-2.234, 4.468, -6.376], [-2.234, 8.936, -6.376], [-2.234, 11.169, -4.653], [-6.702, 6.702, -4.653], [-6.702, 11.169, -4.653], [2.234, 6.702, -4.653], [-2.234, 2.234, -4.653], [-2.234, 6.702, -4.653], [0.0, 11.169, -2.929], [-4.468, 6.702, -2.929], [-4.468, 11.169, -2.929], [-4.468, 15.637, -2.929], [0.0, 2.234, -2.929], [0.0, 6.702, -2.929], [-4.468, 4.468, -1.464], [-4.468, 8.936, -1.464], [-4.468, 13.403, -1.464], [0.0, 0.0, -1.464], [0.0, 4.468, -1.464], [0.0, 8.936, -1.464], [-2.234, 13.403, 0.0], [-6.702, 8.936, 0.0], [2.234, 4.468, 0.0], [2.234, 8.936, 0.0], [-2.234, 4.468, 0.0], [-2.234, 8.936, 0.0], [-2.234, 11.169, 1.724], [-6.702, 6.702, 1.724], [-6.702, 11.169, 1.724], [2.234, 6.702, 1.724], [-2.234, 2.234, 1.724], [-2.234, 6.702, 1.724], [0.0, 11.169, 3.447], [-4.468, 6.702, 3.447], [-4.468, 11.169, 3.447], [-4.468, 15.637, 3.447], [0.0, 2.234, 3.447], [0.0, 6.702, 3.447], [-4.468, 4.468, 4.912], [-4.468, 8.936, 4.912], [-4.468, 13.403, 4.912], [0.0, 0.0, 4.912], [0.0, 4.468, 4.912], [0.0, 8.936, 4.912], [-2.234, 13.403, 6.376], [-6.702, 8.936, 6.376], [2.234, 4.468, 6.376], [2.234, 8.936, 6.376], [-2.234, 4.468, 6.376], [-2.234, 8.936, 6.376], [-2.314, 11.18, 8.053], [-6.71, 6.696, 8.113], [-6.722, 11.138, 8.13], [2.29, 6.716, 8.131], [-2.048, 2.245, 8.051], [-2.38, 6.7, 8.099], [0.049, 11.223, 9.705], [-4.43, 10.96, 9.845], [-0.09, 6.634, 9.795], [-4.398, 15.845, 9.901], [-0.021, 2.062, 9.948], [-4.527, 6.788, 9.969], [-5.298, 13.423, 9.952], [1.256, 4.332, 10.152], [0.188, 8.925, 10.902], [-4.485, 4.486, 11.072], [-2.158, 8.878, 12.456], [2.235, 8.952, 12.675], [-6.691, 13.39, 12.878], [-2.24, 13.356, 12.93], [-6.754, 8.977, 13.214], [-4.466, 11.035, 13.118], [-0.062, 2.32, 13.287], [-2.258, 4.58, 13.279], [-4.46, 15.612, 13.28], [-4.499, 6.75, 13.393], [0.035, 11.123, 13.459], [0.109, 6.826, 13.616], [-2.184, 9.105, 15.272], [-8.724, 8.984, 15.492], [-2.094, 14.62, 15.387], [-2.386, 3.353, 15.633], [-6.707, 10.608, 15.609], [-0.008, 13.423, 15.81], [2.309, 7.235, 15.775], [-4.32, 10.216, 15.815], [-0.064, 2.542, 15.844], [-4.326, 15.502, 15.847], [-0.007, 8.171, 15.842], [-0.21, 10.834, 15.934], [-6.569, 13.367, 16.337], [-2.589, 12.151, 16.196], [-6.137, 8.053, 16.57], [2.169, 9.78, 16.724], [-2.09, 6.022, 16.66], [0.729, 6.606, 17.487], [-3.566, 8.368, 17.386], [-8.039, 10.12, 17.612], [-3.567, 14.022, 17.614], [0.809, 12.039, 17.757], [-0.711, 3.513, 18.349], [-5.049, 16.164, 18.334], [-4.98, 10.762, 18.436], [-5.188, 5.296, 18.281], [-1.105, 9.224, 18.161], [-0.621, 0.909, 19.496], [-5.07, 13.43, 19.39], [-4.999, 8.078, 19.423], [-0.599, 11.577, 19.705], [-0.671, 6.228, 19.386], [1.592, 10.673, 19.644], [1.651, 5.338, 19.304], [-7.264, 8.873, 19.489], [-2.835, 12.477, 19.45], [-2.832, 7.182, 19.452], [1.274, 8.058, 20.374], [-7.349, 11.496, 20.514], [-2.879, 15.081, 20.754], [-2.668, 9.855, 21.002], [-3.074, 4.545, 20.805], [-1.304, 2.444, 21.333], [-5.79, 14.908, 21.209], [-5.768, 9.4, 21.306], [-1.552, 12.725, 21.571], [-1.482, 7.318, 21.478], [0.405, 5.262, 21.937], [-8.996, 9.068, 22.232], [-4.6, 12.566, 22.338], [-4.6, 7.374, 22.359], [0.584, 10.474, 22.647]]}, "structure_relaxed_in_r2scan": {"lattice_angstrom": [[4.468, 8.936, 0.0], [-8.936, 8.936, 0.0], [4.051, -2.591, 41.039]], "species": ["Ni", "Ni", "Ni", "Ni", "Ni", "Ni", "Ni", "Ni", "Ni", "Ni", "La", "La", "Ni", "La", "Te", "Ni", "La", "Ni", "Ni", "La", "Ni", "Cd", "Cd", "Te", "Te", "Te", "Cd", "Te", "La", "La", "Te", "Te", "Cd", "La", "La", "La", "Cd", "Cd", "Te", "Te", "Te", "Te", "Te", "Te", "Zn", "Zn", "Zn", "Zn", "Zn", "Zn", "Te", "Te", "Te", "Te", "Te", "Te", "Cd", "Cd", "Cd", "Cd", "Cd", "Cd", "Te", "Te", "Te", "Te", "Te", "Te", "Zn", "Zn", "Zn", "Zn", "Zn", "Zn", "Te", "Te", "Te", "Te", "Te", "Te", "Cd", "Cd", "Cd", "Cd", "Cd", "Cd", "Te", "Te", "Te", "Te", "Te", "Te", "Zn", "Zn", "Zn", "Zn", "Zn", "Zn", "Te", "Te", "Te", "Te", "Te", "Te", "Cd", "Cd", "Cd", "Cd", "Cd", "Cd", "Te", "Te", "Te", "Te", "Te", "Te", "Zn", "Zn", "Zn", "Zn", "Te", "Te", "Te", "Te", "Te", "La", "La", "Te", "La", "La", "La", "La", "Zn", "Zn", "Ni", "Ni", "Ni", "Ni", "Ni", "Ni", "Ni", "Ni", "Ni", "Ni", "La", "La", "La", "La", "La", "Ni", "Ni", "Ni", "Ni", "Ni", "La", "La", "La", "La", "La", "Ni", "Ni", "Ni", "Ni", "Ni", "Ni", "Ni", "Ni", "Ni", "Ni", "La", "La", "La", "La", "La", "Ni", "Ni", "Ni", "Ni", "Ni", "La", "La", "La", "La", "La"], "cartesian_positions_angstrom": [[-1.79, 4.249, -17.814], [0.497, 3.589, -17.699], [-3.951, 5.518, -17.722], [-6.235, 6.315, -17.731], [-1.635, 9.992, -17.848], [-4.107, 15.928, -17.672], [-6.14, 11.463, -17.653], [0.345, 8.776, -17.608], [2.54, 7.79, -17.501], [-3.97, 10.554, -17.607], [-5.804, 8.739, -16.292], [-5.984, 14.27, -15.968], [-3.013, 4.364, -15.868], [-1.686, 7.991, -15.682], [4.216, 8.698, -15.68], [0.91, 7.467, -15.637], [-1.264, 13.449, -15.575], [-2.573, 10.648, -15.724], [-3.06, 15.59, -15.589], [1.5, 10.593, -15.52], [-4.856, 11.306, -15.508], [-0.46, 4.718, -15.464], [-7.538, 11.438, -15.416], [-1.34, 11.059, -13.467], [-6.1, 6.96, -13.407], [1.173, 6.452, -13.276], [-2.774, 4.642, -13.357], [-4.53, 13.3, -13.108], [-4.61, 10.182, -13.034], [-4.658, 16.45, -12.76], [-2.604, 7.732, -12.618], [2.678, 10.221, -12.583], [-7.798, 10.908, -12.648], [0.047, 8.887, -11.569], [-2.08, 13.422, -11.067], [2.19, 4.472, -10.697], [-2.37, 5.856, -10.577], [-2.22, 3.184, -10.595], [-4.403, 11.264, -9.576], [-4.446, 15.568, -9.516], [-0.171, 11.218, -9.262], [0.178, 2.291, -9.262], [0.075, 6.668, -9.198], [-4.749, 6.694, -9.293], [-4.467, 4.589, -7.769], [-4.483, 9.031, -7.916], [-4.435, 13.373, -7.881], [0.02, -0.05, -7.883], [-0.017, 4.373, -7.715], [-0.005, 8.958, -7.754], [-2.234, 13.403, -6.376], [-6.702, 8.936, -6.376], [2.234, 4.468, -6.376], [2.234, 8.936, -6.376], [-2.234, 4.468, -6.376], [-2.234, 8.936, -6.376], [-2.234, 11.169, -4.653], [-6.702, 6.702, -4.653], [-6.702, 11.169, -4.653], [2.234, 6.702, -4.653], [-2.234, 2.234, -4.653], [-2.234, 6.702, -4.653], [0.0, 11.169, -2.929], [-4.468, 6.702, -2.929], [-4.468, 11.169, -2.929], [-4.468, 15.637, -2.929], [0.0, 2.234, -2.929], [0.0, 6.702, -2.929], [-4.468, 4.468, -1.464], [-4.468, 8.936, -1.464], [-4.468, 13.403, -1.464], [0.0, 0.0, -1.464], [0.0, 4.468, -1.464], [0.0, 8.936, -1.464], [-2.234, 13.403, 0.0], [-6.702, 8.936, 0.0], [2.234, 4.468, 0.0], [2.234, 8.936, 0.0], [-2.234, 4.468, 0.0], [-2.234, 8.936, 0.0], [-2.234, 11.169, 1.724], [-6.702, 6.702, 1.724], [-6.702, 11.169, 1.724], [2.234, 6.702, 1.724], [-2.234, 2.234, 1.724], [-2.234, 6.702, 1.724], [0.0, 11.169, 3.447], [-4.468, 6.702, 3.447], [-4.468, 11.169, 3.447], [-4.468, 15.637, 3.447], [0.0, 2.234, 3.447], [0.0, 6.702, 3.447], [-4.468, 4.468, 4.912], [-4.468, 8.936, 4.912], [-4.468, 13.403, 4.912], [0.0, 0.0, 4.912], [0.0, 4.468, 4.912], [0.0, 8.936, 4.912], [-2.234, 13.403, 6.376], [-6.702, 8.936, 6.376], [2.234, 4.468, 6.376], [2.234, 8.936, 6.376], [-2.234, 4.468, 6.376], [-2.234, 8.936, 6.376], [-2.284, 11.179, 8.078], [-6.689, 6.686, 8.143], [-6.716, 11.134, 8.155], [2.287, 6.718, 8.159], [-2.073, 2.247, 8.072], [-2.399, 6.702, 8.124], [0.054, 11.261, 9.737], [-4.417, 10.977, 9.826], [-0.092, 6.678, 9.777], [-4.396, 15.842, 9.882], [-0.025, 2.029, 9.92], [-4.521, 6.841, 9.972], [-5.366, 13.43, 9.92], [1.23, 4.327, 10.116], [0.197, 8.949, 10.94], [-4.425, 4.551, 11.121], [-2.193, 8.903, 12.473], [2.23, 8.925, 12.725], [-6.714, 13.409, 12.888], [-2.195, 13.391, 12.946], [-6.733, 8.996, 13.168], [-4.451, 11.079, 13.125], [-0.074, 2.314, 13.266], [-2.292, 4.561, 13.177], [-4.436, 15.619, 13.281], [-4.479, 6.797, 13.533], [0.028, 11.106, 13.461], [0.045, 6.816, 13.579], [-2.161, 9.041, 15.27], [-8.686, 9.012, 15.437], [-2.064, 14.636, 15.447], [-2.385, 3.316, 15.573], [-6.633, 10.683, 15.677], [-0.028, 13.364, 15.828], [2.317, 7.227, 15.781], [-4.299, 10.15, 15.792], [-0.072, 2.531, 15.819], [-4.284, 15.54, 15.849], [0.014, 8.122, 15.84], [-0.165, 10.79, 15.9], [-6.629, 13.421, 16.322], [-2.595, 12.122, 16.264], [-6.13, 8.066, 16.626], [2.202, 9.745, 16.747], [-2.08, 5.946, 16.634], [0.701, 6.553, 17.502], [-3.547, 8.38, 17.427], [-8.066, 10.097, 17.619], [-3.653, 13.981, 17.593], [0.807, 11.99, 17.742], [-0.64, 3.413, 18.308], [-5.078, 16.094, 18.306], [-5.104, 10.809, 18.384], [-5.225, 5.248, 18.313], [-1.068, 9.145, 18.172], [-0.592, 0.876, 19.565], [-5.089, 13.431, 19.459], [-4.982, 8.056, 19.445], [-0.627, 11.554, 19.671], [-0.656, 6.222, 19.441], [1.605, 10.688, 19.643], [1.622, 5.3, 19.375], [-7.257, 8.867, 19.507], [-2.853, 12.518, 19.472], [-2.808, 7.159, 19.44], [1.361, 8.039, 20.526], [-7.351, 11.519, 20.716], [-2.917, 15.096, 20.865], [-2.827, 9.835, 20.935], [-2.962, 4.537, 20.773], [-1.328, 2.38, 21.42], [-5.834, 14.822, 21.336], [-5.838, 9.289, 21.386], [-1.528, 12.79, 21.544], [-1.432, 7.407, 21.498], [0.387, 5.328, 22.089], [-9.032, 9.046, 22.319], [-4.518, 12.541, 22.481], [-4.5, 7.296, 22.41], [0.391, 10.658, 22.489]]}}, {"contact_face": "(001)", "contact_strains_percent": [5.3, -4.9], "area_angstrom2": 119.8, "formula": "Cd24La42Ni50Te54Zn23", "electron_barrier_eV": -0.24, "hole_barrier_eV": 1.72, "interface_energy_J_per_m2": -1.14, "rough_electron_barriers_at_the_semiconductors_upper_and_lower_faces_from_the_field_in_its_middle_eV": [-0.43, -0.05], "depth_of_the_deepest_atom_whose_bonding_differs_from_the_bulks_angstrom": 5.0, "k_mesh": [4, 2, 1], "largest_force_eV_per_angstrom": 0.059, "relaxation_settled": true, "thickest_mixed_layer_angstrom": 5.2, "contact_atoms": 92, "contact_atoms_over_3.6_angstrom_from_the_semiconductors": 54, "structure_from_the_learned_potential": {"lattice_angstrom": [[-8.936, 0.0, 0.0], [-4.468, -13.403, 0.0], [-3.753, -4.761, 42.565]], "species": ["Ni", "Ni", "Ni", "Ni", "Ni", "Ni", "Ni", "Ni", "Ni", "Ni", "Ni", "La", "La", "La", "La", "Ni", "Ni", "Ni", "Ni", "Te", "Cd", "La", "La", "La", "Te", "Te", "Cd", "Cd", "Te", "La", "Te", "Te", "Cd", "La", "Cd", "Cd", "La", "La", "Te", "Te", "Te", "Te", "Te", "Te", "Zn", "Zn", "Zn", "Zn", "Zn", "Zn", "Te", "Te", "Te", "Te", "Te", "Te", "Cd", "Cd", "Cd", "Cd", "Cd", "Cd", "Te", "Te", "Te", "Te", "Te", "Te", "Zn", "Zn", "Zn", "Zn", "Zn", "Zn", "Te", "Te", "Te", "Te", "Te", "Te", "Cd", "Cd", "Cd", "Cd", "Cd", "Cd", "Te", "Te", "Te", "Te", "Te", "Te", "Zn", "Zn", "Zn", "Zn", "Zn", "Zn", "Te", "Te", "Te", "Te", "Te", "Te", "Cd", "Cd", "Cd", "Cd", "Cd", "Cd", "Te", "Te", "Te", "Te", "Te", "Te", "Zn", "Zn", "Zn", "Zn", "La", "La", "La", "La", "La", "La", "Te", "Te", "Te", "Te", "Te", "Zn", "Ni", "Ni", "Ni", "Te", "Ni", "Ni", "La", "La", "La", "La", "La", "Ni", "Ni", "Ni", "Ni", "Ni", "Ni", "Ni", "Ni", "Ni", "Ni", "La", "La", "La", "La", "La", "Ni", "Ni", "Ni", "Ni", "Ni", "La", "La", "La", "La", "La", "Ni", "Ni", "Ni", "Ni", "Ni", "Ni", "Ni", "Ni", "Ni", "Ni", "La", "La", "La", "La", "La", "Ni", "Ni", "Ni", "Ni", "Ni", "La", "La", "La", "La", "La"], "cartesian_positions_angstrom": [[-6.728, -12.377, -17.462], [-6.858, -6.964, -17.57], [-4.627, -8.246, -17.512], [-8.939, -5.75, -17.385], [-9.026, -0.293, -17.258], [-11.468, -9.542, -17.326], [-9.173, -10.887, -17.272], [-6.834, -1.457, -17.108], [-4.604, -3.237, -17.055], [-4.731, -5.825, -17.051], [-2.451, -4.656, -16.962], [-8.958, -3.029, -16.002], [-8.838, -8.508, -16.083], [-5.174, -10.553, -15.989], [-8.86, -13.193, -15.831], [-1.683, -0.43, -15.499], [-5.954, -7.821, -15.589], [-10.753, -10.734, -15.387], [-9.915, -5.95, -15.29], [-2.976, -2.642, -15.16], [-6.002, -2.668, -14.828], [-3.406, -7.043, -14.817], [-12.405, -13.206, -14.479], [-7.029, -5.758, -14.48], [-6.402, -12.333, -13.434], [-12.189, -10.114, -13.306], [-10.228, -4.527, -13.093], [-6.315, -8.761, -13.247], [-9.528, -7.461, -13.0], [-9.131, -10.826, -12.898], [-5.543, -0.473, -12.56], [-4.472, -4.859, -12.486], [-8.188, -2.601, -12.62], [-2.659, -1.703, -12.133], [-6.477, -6.894, -11.11], [-6.472, -10.147, -10.842], [-11.281, -8.83, -10.352], [-2.38, -4.652, -9.939], [-9.047, -2.237, -9.619], [-8.983, -11.042, -9.511], [-4.549, -2.254, -9.39], [-4.323, -11.189, -9.346], [-8.881, -6.683, -9.292], [-4.496, -6.812, -9.015], [-8.886, -8.939, -7.812], [-8.843, -4.333, -7.873], [-4.502, -9.156, -7.693], [-4.537, -4.295, -7.72], [-4.456, -0.046, -7.874], [-0.004, -0.109, -7.88], [-11.169, -8.936, -6.376], [-2.234, -4.468, -6.376], [-6.702, -8.936, -6.376], [-6.702, -4.468, -6.376], [-6.702, 0.0, -6.376], [-2.234, 0.0, -6.376], [-11.169, -11.169, -4.653], [-2.234, -6.702, -4.653], [-6.702, -11.169, -4.653], [-6.702, -6.702, -4.653], [-6.702, -2.234, -4.653], [-2.234, -2.234, -4.653], [-8.936, -11.169, -2.929], [-8.936, -6.702, -2.929], [-4.468, -11.169, -2.929], [-4.468, -6.702, -2.929], [-4.468, -2.234, -2.929], [-8.936, -2.234, -2.929], [-8.936, -8.936, -1.464], [-8.936, -4.468, -1.464], [-4.468, -8.936, -1.464], [-4.468, -4.468, -1.464], [-4.468, 0.0, -1.464], [0.0, 0.0, -1.464], [-11.169, -8.936, 0.0], [-2.234, -4.468, 0.0], [-6.702, -8.936, 0.0], [-6.702, -4.468, 0.0], [-6.702, 0.0, 0.0], [-2.234, 0.0, 0.0], [-11.169, -11.169, 1.724], [-2.234, -6.702, 1.724], [-6.702, -11.169, 1.724], [-6.702, -6.702, 1.724], [-6.702, -2.234, 1.724], [-2.234, -2.234, 1.724], [-8.936, -11.169, 3.447], [-8.936, -6.702, 3.447], [-4.468, -11.169, 3.447], [-4.468, -6.702, 3.447], [-4.468, -2.234, 3.447], [-8.936, -2.234, 3.447], [-8.936, -8.936, 4.912], [-8.936, -4.468, 4.912], [-4.468, -8.936, 4.912], [-4.468, -4.468, 4.912], [-4.468, 0.0, 4.912], [0.0, 0.0, 4.912], [-11.169, -8.936, 6.376], [-2.234, -4.468, 6.376], [-6.702, -8.936, 6.376], [-6.702, -4.468, 6.376], [-6.702, 0.0, 6.376], [-2.234, 0.0, 6.376], [-11.145, -11.189, 8.009], [-2.227, -6.689, 8.042], [-6.793, -11.168, 8.026], [-6.801, -6.71, 8.027], [-6.643, -2.236, 8.098], [-2.207, -2.225, 8.099], [-8.966, -11.275, 9.874], [-4.487, -11.182, 9.828], [-4.558, -6.681, 9.858], [-4.434, -2.194, 9.928], [-8.938, -6.618, 9.926], [-8.879, -2.22, 9.939], [-9.963, -8.937, 10.692], [-3.077, -4.427, 10.821], [-3.496, -8.895, 10.927], [-8.595, -0.012, 11.49], [-6.694, -11.231, 12.241], [-6.718, -6.778, 12.4], [-6.645, -2.283, 12.409], [-2.043, -2.15, 12.564], [-11.153, -11.261, 12.551], [-11.056, -6.608, 12.635], [-8.796, -9.053, 13.453], [-4.318, -0.025, 13.472], [-4.537, -8.855, 13.599], [-8.704, -4.577, 13.617], [-4.425, -4.419, 13.656], [-4.823, -13.283, 13.826], [-2.44, -0.48, 15.24], [-9.177, -1.612, 15.448], [-7.578, -8.444, 15.581], [-11.895, -11.735, 15.598], [-8.783, -6.13, 15.688], [-7.691, -3.576, 15.722], [-1.878, -3.767, 16.052], [-6.299, -11.399, 16.069], [-5.862, -1.205, 16.108], [-5.844, -6.167, 16.144], [-10.652, -8.668, 16.167], [-1.594, -1.103, 17.401], [-10.601, -6.367, 17.509], [-6.2, -8.941, 17.511], [-8.195, -13.2, 17.461], [-8.383, -7.564, 17.59], [-3.992, -10.308, 17.518], [-6.111, -3.725, 17.634], [-10.269, -11.8, 17.537], [-8.372, -2.342, 17.595], [-3.85, -5.109, 17.791], [-3.8, -2.392, 18.814], [-8.383, -4.975, 18.566], [-8.37, -10.237, 18.693], [-3.971, -7.714, 18.914], [-12.802, -13.096, 18.484], [-9.795, -13.159, 19.373], [-0.98, -2.383, 19.456], [-9.938, -7.779, 19.483], [-5.465, -5.09, 19.588], [-5.474, -10.382, 19.381], [-6.935, -13.072, 20.041], [-6.977, -2.442, 20.196], [-7.043, -7.69, 20.317], [-2.382, -5.187, 20.299], [-11.424, -10.498, 20.143], [-4.668, -1.07, 21.305], [-9.203, -3.711, 21.44], [-9.153, -9.032, 21.474], [-4.679, -6.436, 21.534], [-4.714, -11.765, 21.238], [-2.494, -2.405, 21.392], [-7.006, -5.049, 21.506], [-6.894, -10.364, 21.388], [-11.374, -7.768, 21.494], [-11.422, -13.11, 21.198], [-4.706, -3.855, 22.599], [-9.224, -6.392, 22.835], [-9.106, -11.744, 22.485], [-4.712, -9.175, 22.657], [-9.346, -1.064, 22.533], [-3.274, -1.082, 23.288], [-7.718, -3.662, 23.388], [-7.64, -9.177, 23.488], [-3.157, -6.476, 23.481], [-12.14, -11.811, 23.155], [-6.061, -11.717, 24.139], [-6.201, -0.962, 23.716], [-6.17, -6.486, 24.239], [-1.766, -3.568, 24.294], [-10.513, -9.043, 24.166]]}, "structure_relaxed_in_r2scan": {"lattice_angstrom": [[-8.936, 0.0, 0.0], [-4.468, -13.403, 0.0], [-3.693, -4.74, 42.766]], "species": ["Ni", "Ni", "Ni", "Ni", "Ni", "Ni", "Ni", "Ni", "Ni", "Ni", "Ni", "La", "La", "La", "La", "Ni", "Ni", "Ni", "Ni", "Te", "Cd", "La", "La", "La", "Te", "Te", "Cd", "Cd", "Te", "La", "Te", "Te", "Cd", "La", "Cd", "Cd", "La", "La", "Te", "Te", "Te", "Te", "Te", "Te", "Zn", "Zn", "Zn", "Zn", "Zn", "Zn", "Te", "Te", "Te", "Te", "Te", "Te", "Cd", "Cd", "Cd", "Cd", "Cd", "Cd", "Te", "Te", "Te", "Te", "Te", "Te", "Zn", "Zn", "Zn", "Zn", "Zn", "Zn", "Te", "Te", "Te", "Te", "Te", "Te", "Cd", "Cd", "Cd", "Cd", "Cd", "Cd", "Te", "Te", "Te", "Te", "Te", "Te", "Zn", "Zn", "Zn", "Zn", "Zn", "Zn", "Te", "Te", "Te", "Te", "Te", "Te", "Cd", "Cd", "Cd", "Cd", "Cd", "Cd", "Te", "Te", "Te", "Te", "Te", "Te", "Zn", "Zn", "Zn", "Zn", "La", "La", "La", "La", "La", "La", "Te", "Te", "Te", "Te", "Te", "Zn", "Ni", "Ni", "Ni", "Te", "Ni", "Ni", "La", "La", "La", "La", "La", "Ni", "Ni", "Ni", "Ni", "Ni", "Ni", "Ni", "Ni", "Ni", "Ni", "La", "La", "La", "La", "La", "Ni", "Ni", "Ni", "Ni", "Ni", "La", "La", "La", "La", "La", "Ni", "Ni", "Ni", "Ni", "Ni", "Ni", "Ni", "Ni", "Ni", "Ni", "La", "La", "La", "La", "La", "Ni", "Ni", "Ni", "Ni", "Ni", "La", "La", "La", "La", "La"], "cartesian_positions_angstrom": [[-6.746, -12.329, -17.568], [-6.888, -7.039, -17.65], [-4.694, -8.277, -17.574], [-8.947, -5.784, -17.554], [-9.083, -0.255, -17.394], [-11.526, -9.528, -17.385], [-9.196, -10.836, -17.361], [-6.941, -1.389, -17.206], [-4.51, -3.325, -17.131], [-4.771, -5.869, -17.091], [-2.459, -4.67, -17.166], [-9.002, -2.996, -16.037], [-8.877, -8.405, -16.058], [-5.21, -10.483, -16.032], [-8.855, -13.161, -15.857], [-1.705, -0.422, -15.651], [-5.938, -7.714, -15.602], [-10.736, -10.714, -15.443], [-9.94, -5.809, -15.47], [-2.985, -2.61, -15.187], [-6.023, -2.658, -15.056], [-3.313, -6.966, -14.797], [-12.342, -13.11, -14.469], [-7.023, -5.735, -14.379], [-6.399, -12.345, -13.548], [-12.197, -10.068, -13.346], [-10.124, -4.583, -13.173], [-6.25, -8.724, -13.244], [-9.498, -7.568, -12.868], [-9.088, -10.817, -12.913], [-5.476, -0.479, -12.595], [-4.299, -4.779, -12.463], [-8.177, -2.474, -12.698], [-2.578, -1.692, -12.166], [-6.504, -6.785, -11.198], [-6.472, -10.164, -10.877], [-11.28, -8.835, -10.409], [-2.342, -4.652, -10.005], [-8.996, -2.236, -9.613], [-9.007, -11.096, -9.481], [-4.551, -2.253, -9.391], [-4.322, -11.217, -9.334], [-8.89, -6.705, -9.245], [-4.495, -6.801, -9.048], [-8.889, -8.985, -7.836], [-8.832, -4.327, -7.889], [-4.504, -9.146, -7.734], [-4.539, -4.302, -7.746], [-4.459, -0.065, -7.905], [-0.013, -0.136, -7.906], [-11.169, -8.936, -6.376], [-2.234, -4.468, -6.376], [-6.702, -8.936, -6.376], [-6.702, -4.468, -6.376], [-6.702, 0.0, -6.376], [-2.234, 0.0, -6.376], [-11.169, -11.169, -4.653], [-2.234, -6.702, -4.653], [-6.702, -11.169, -4.653], [-6.702, -6.702, -4.653], [-6.702, -2.234, -4.653], [-2.234, -2.234, -4.653], [-8.936, -11.169, -2.929], [-8.936, -6.702, -2.929], [-4.468, -11.169, -2.929], [-4.468, -6.702, -2.929], [-4.468, -2.234, -2.929], [-8.936, -2.234, -2.929], [-8.936, -8.936, -1.464], [-8.936, -4.468, -1.464], [-4.468, -8.936, -1.464], [-4.468, -4.468, -1.464], [-4.468, 0.0, -1.464], [0.0, 0.0, -1.464], [-11.169, -8.936, 0.0], [-2.234, -4.468, 0.0], [-6.702, -8.936, 0.0], [-6.702, -4.468, 0.0], [-6.702, 0.0, 0.0], [-2.234, 0.0, 0.0], [-11.169, -11.169, 1.724], [-2.234, -6.702, 1.724], [-6.702, -11.169, 1.724], [-6.702, -6.702, 1.724], [-6.702, -2.234, 1.724], [-2.234, -2.234, 1.724], [-8.936, -11.169, 3.447], [-8.936, -6.702, 3.447], [-4.468, -11.169, 3.447], [-4.468, -6.702, 3.447], [-4.468, -2.234, 3.447], [-8.936, -2.234, 3.447], [-8.936, -8.936, 4.912], [-8.936, -4.468, 4.912], [-4.468, -8.936, 4.912], [-4.468, -4.468, 4.912], [-4.468, 0.0, 4.912], [0.0, 0.0, 4.912], [-11.169, -8.936, 6.376], [-2.234, -4.468, 6.376], [-6.702, -8.936, 6.376], [-6.702, -4.468, 6.376], [-6.702, 0.0, 6.376], [-2.234, 0.0, 6.376], [-11.147, -11.194, 8.02], [-2.23, -6.684, 8.072], [-6.792, -11.154, 8.064], [-6.821, -6.715, 8.07], [-6.643, -2.236, 8.153], [-2.203, -2.216, 8.16], [-8.993, -11.289, 9.834], [-4.459, -11.184, 9.798], [-4.54, -6.679, 9.825], [-4.427, -2.223, 9.928], [-8.976, -6.591, 9.926], [-8.874, -2.255, 9.934], [-9.942, -8.938, 10.677], [-3.116, -4.478, 10.818], [-3.51, -8.886, 10.92], [-8.473, -0.009, 11.442], [-6.638, -11.211, 12.165], [-6.721, -6.744, 12.452], [-6.677, -2.207, 12.558], [-2.026, -2.158, 12.579], [-11.132, -11.294, 12.61], [-11.017, -6.573, 12.807], [-8.781, -9.081, 13.374], [-4.24, 0.019, 13.463], [-4.496, -8.868, 13.541], [-8.708, -4.51, 13.535], [-4.434, -4.407, 13.629], [-4.855, -13.24, 13.799], [-2.429, -0.484, 15.26], [-9.158, -1.653, 15.355], [-7.633, -8.368, 15.533], [-11.972, -11.744, 15.602], [-8.85, -6.079, 15.589], [-7.64, -3.566, 15.662], [-1.861, -3.802, 16.011], [-6.413, -11.266, 15.882], [-5.758, -1.145, 16.126], [-5.797, -6.189, 16.109], [-10.6, -8.733, 16.133], [-1.566, -1.152, 17.363], [-10.604, -6.363, 17.457], [-6.247, -8.944, 17.49], [-8.163, -13.229, 17.413], [-8.422, -7.549, 17.546], [-4.024, -10.266, 17.506], [-6.085, -3.712, 17.586], [-10.263, -11.834, 17.495], [-8.359, -2.36, 17.541], [-3.902, -5.107, 17.757], [-3.764, -2.414, 18.812], [-8.331, -4.966, 18.499], [-8.341, -10.251, 18.706], [-3.96, -7.71, 18.863], [-12.89, -13.084, 18.379], [-9.792, -13.156, 19.383], [-0.951, -2.43, 19.456], [-9.953, -7.803, 19.484], [-5.46, -5.05, 19.618], [-5.504, -10.373, 19.394], [-6.96, -13.103, 20.041], [-6.995, -2.42, 20.212], [-7.085, -7.69, 20.341], [-2.35, -5.231, 20.269], [-11.44, -10.569, 20.11], [-4.678, -1.065, 21.355], [-9.194, -3.722, 21.496], [-9.184, -9.034, 21.542], [-4.711, -6.441, 21.546], [-4.736, -11.783, 21.272], [-2.49, -2.396, 21.428], [-7.014, -5.041, 21.566], [-6.904, -10.378, 21.453], [-11.401, -7.777, 21.516], [-11.44, -13.135, 21.22], [-4.679, -3.88, 22.65], [-9.276, -6.382, 22.949], [-9.127, -11.748, 22.566], [-4.66, -9.213, 22.698], [-9.384, -1.064, 22.621], [-3.286, -1.09, 23.372], [-7.731, -3.648, 23.485], [-7.645, -9.217, 23.55], [-3.167, -6.476, 23.521], [-12.125, -11.829, 23.217], [-6.078, -11.709, 24.258], [-6.197, -0.964, 23.838], [-6.159, -6.46, 24.34], [-1.744, -3.522, 24.47], [-10.456, -9.023, 24.33]]}}], "notes_on_the_results": {"notes": ["in cells 1, 2 and 3 the two interfaces together are rich in the semiconductor's anions, as the search could choose among a face's endings and add atoms; a real contact with fewer to draw on could have another barrier", "at electron barriers under 0.16 eV the Fermi level is inside r²SCAN's own conduction band, whose electrons may hold the barrier up", "in all of its cells the two crystals have mixed, so the interface isn't abrupt: the barrier there is that of the mixed layer found, and not of the contact's own crystal and face, and the interface energy includes the heat of that reaction, as far as this thin cell and short search let it go", "the search could add or remove atoms at the chemical potentials given, as if from a reservoir, and the interface energy includes what that gained; had the two crystals been their only source, with pure elements left over or the alloy's proportions shifted, the same cells would give −0.82 J/m², or less if those elements reacted in turn", "along (001) this ordered alloy is a stack of pure planes, and the search tried only three of each face's four endings, so which parent compound's layer meets the contact, and a surplus of up to a plane, may come from that limit or from only a slight preference"]}, "run_times": ["structure search with the learned potential PET-MAD, 3 runs (152 to 193 atoms): 862 to 1,473 s each on 16 vCPUs (AMD EPYC, Intel Xeon).", "r²SCAN relaxation in our DFT code (152 atoms): 609 s on 16 vCPUs (AMD EPYC).", "r²SCAN single point in our DFT code (152 atoms): 1,668 s on 60 vCPUs (AMD EPYC).", "r²SCAN relaxation in our DFT code, 2 runs (184 to 193 atoms): 464 to 601 s each on 60 vCPUs (Intel Xeon).", "r²SCAN single point in our DFT code, 2 runs (184 to 193 atoms): 248 to 255 s each on 60 vCPUs (AMD EPYC)."]}